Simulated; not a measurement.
{"film": "amorphous In–Zn oxide (In:Zn = 2:1)", "defect": "one added H", "method": "Plane-wave PAW DFT in VASP 6.6.1, with the potentials In_d, Ga_d_GW, Zn, O and H, at 450 eV, in a periodic amorphous cell of about 72 metal atoms, made self-consistent at the one k-point (¼, ¼, ¼). Each run begins with a rough one in PBEsol, which in a charged cell gives a BRMIX warning, as it starts from neutral atoms. Every run is a single point at a structure that r²SCAN relaxed in our DFT code, in a cell that a learned potential had quenched. A defect's structure is a minimum from a search about one site. It needn't be the lowest there, nor its charge the stable one. The cell has one defect for about 100 O, and a uniform background cancels any charge. Its O are matched to the perfect film's by the least movement, which also names any vacant site, and a distance from the defect is from the nearest of that site and its H. r²SCAN and LAK are meta-GGAs, and HSE06 is a screened hybrid. A quadrupole coupling, as NMR sees it, is C_Q = eQV_zz/h, where V_zz is the largest principal value in size of the electric field gradient at the nucleus, with the atoms at rest and no spin. η is that tensor's asymmetry, from 0 to 1, and near 1 the sign of C_Q means little. Q is 2.85783 for ²H, −25.58 for ¹⁷O, 772 for ¹¹⁵In, 107 for ⁷¹Ga and 122 for ⁶⁷Zn, in mb (Pyykkö, Mol. Phys. 116, 1328, 2018), the last good to 8%. The cores are frozen, so their polarisation is left out. The atoms described are any H, any hydroxyl's O, the nearest metal to any H on metal and, where electrons are trapped, the nearby metal or pair of metals whose spheres gain most s electrons in r²SCAN. Beside an H, those must also match the metals that hold the electrons in our DFT code. If that leaves no O or no metal, the most changed one is added, which is that within 4 Å whose 1s level the defect moves most, up or down. In, Ga and Zn count as bonded to O within 2.65, 2.35 and 2.5 Å, and to H within 2.45, 2.2 and 2.25, and H to O within 1.3.", "film's_making": "The film is modelled by 8 cubic, periodic and stoichiometric cells of 168 atoms, with no surface and no hydrogen of their own. A learned potential cooled each from a melt, at 30 K/ps from 1,900 to 700 K, at no pressure. Most compositions were cooled more slowly, but those like this one then tend to crystallise. r²SCAN relaxed the cells to zero pressure, though a cube keeps a shear stress of about 1 GPa, and aged them: it put a vacancy (neutral, and +2) or a proton at each O, or a hydride beside each metal atom, relaxed, undid that and relaxed again, and kept any form that was over 0.04 eV lower with no O–O or metal–metal bond. A wider search can still find lower ones. A sputtered or ALD film isn't made so, and its structure may differ.", "known_errors": "Against PySCF's r²SCAN with all electrons in 11 small molecules, the gradients at In, Ga and Zn were on average 10 to 12% too small with the usual potentials, and 2 to 4% with semicore ones, which free the next s and p shells. With either they were about 4% too small at O, and 3% too large at H. In four cells of amorphous InGaZnO₄, semicore potentials raised In's by 10%, Ga's by 9% and Zn's by 4%. No value here is corrected for that. In five defects' cells with the usual potentials, a cutoff of 600 eV or four k-points moved an element's in r²SCAN by under 1% on average. No larger cell was tried, and no second code has repeated a film.", "lab_check": "Against seven measured couplings of Zn, Ga and O in crystalline oxides and hydroxides, r²SCAN's median miss was 20%, which misses our bar of 15%, LAK's 20% and HSE06's 18%. r²SCAN's were 20 to 26% too small at three Ga, 43% at the one Zn, and up to 17% too large at three O. With semicore potentials, which we tried afterwards, its median miss was 18%. We found none at In or H, or in a film.", "series": "Quadrupole couplings: added H atoms in amorphous In–Zn oxide (In:Zn = 2:1)", "cell": {"name": "cell 7, site 121", "atoms_with_no_defect": "In48 Zn24 O96", "side_Å": 13.01, "film's_density_g/cm³": 6.48}, "charge": "−1", "hydrogen_is": "H on metal", "atoms_within_4_Å_of_the_defect_or_described_below,_by_their_numbers_in_this_cell,_xyz_in_Å": "H 168: 0.00 0.00 0.00; Zn 54: 0.34 -1.56 0.31; Zn 56: -0.54 0.01 -1.58; O 121: -0.81 1.93 -1.74; O 156: 0.61 -1.55 2.21; In 34: 1.13 2.46 -0.96; O 109: -2.13 -1.05 -1.78; O 150: 0.58 -1.16 -2.69; O 113: 2.62 1.02 -1.04; O 153: 1.17 2.48 1.26; O 128: 1.84 -2.53 -0.45; O 143: -1.10 -2.98 0.42; In 24: 2.84 -1.01 -1.45; O 144: -1.55 1.08 2.95; Zn 68: -0.36 -0.29 3.56; O 117: 3.19 0.11 1.95; In 33: -2.70 2.43 -1.02; O 148: -3.25 -1.13 1.60; In 47: -3.09 -2.19 -0.22; Zn 55: -3.21 0.71 1.92; O 94: -1.95 3.23 0.90; In 4: -0.58 2.93 2.49", "about_this_form": ["This form came from a search for H on metal, which usually isn't the lowest at this charge: in r²SCAN a hydroxyl beside a metal–metal bond is often lower.", "The film doesn't go back once this defect is undone, so its changes include a lasting rearrangement."], "nuclei": [{"nucleus": "²H of atom 168", "is": "an H on metal", "neighbours_(and_how_many_O_each_metal_has)": "Zn at 1.62 Å (3 O), Zn at 1.67 Å (3 O); nearest O at 2.72 and 2.77 Å", "C_Q_MHz": {"r²SCAN": 0.05, "LAK": 0.051, "HSE06": 0.051}, "η": {"r²SCAN": 0.91, "LAK": 0.9, "HSE06": 0.91}}, {"nucleus": "¹⁷O of atom 143", "is": "the most changed O within 4 Å", "neighbours_(and_how_many_O_each_metal_has)": "Zn at 2.02 Å (3 O), In at 2.16 Å (5 O), In at 2.20 Å (6 O), In at 2.24 Å (6 O)", "from_the_defect_Å": 3.2, "in_the_perfect_film": "In at 2.02 Å (5 O), In at 2.10 Å (6 O), In at 2.13 Å (6 O)", "moved_from_there_Å": 0.23, "in_the_perfect_film_in_r²SCAN": {"C_Q_MHz": 4.17, "η": 0.78}, "C_Q_MHz": {"r²SCAN": -1.91, "LAK": -1.81, "HSE06": -2.05}, "η": {"r²SCAN": 0.67, "LAK": 0.7, "HSE06": 0.6}}, {"nucleus": "⁶⁷Zn of atom 54", "is": "the nearest metal to an H on metal", "neighbours": "O at 1.92, 1.94 and 2.02 Å; H at 1.62 Å; nearest metal Zn at 2.61 Å", "from_the_defect_Å": 1.62, "in_the_perfect_film": "O at 1.95, 1.97, 2.01 and 2.14 Å; nearest metal In at 3.12 Å", "moved_from_there_Å": 1.8, "in_the_perfect_film_in_r²SCAN": {"C_Q_MHz": 32.9, "η": 0.57}, "C_Q_MHz": {"r²SCAN": 13.6, "LAK": 13.8, "HSE06": 14.2}, "η": {"r²SCAN": 0.39, "LAK": 0.41, "HSE06": 0.43}}], "other_atoms_within_4_Å": {"columns": "the atom (and its neighbours), its distance from the defect in Å, C_Q in MHz in the perfect film in r²SCAN, the same here in r²SCAN, LAK and HSE06, and η here in r²SCAN", "rows": ["Zn 56 (3 O and 1 H, was 4 O) 1.67 -24.9 -10.9 -11.0 -11.3 0.65", "O 121 (In3Zn, was In2Zn) 2.72 5.30 -3.27 -3.08 -3.48 0.47", "O 156 (In2Zn2) 2.77 2.38 -1.86 -1.74 -2.01 0.60", "In 34 (5 O) 2.87 -137 231 229 242 0.40", "O 109 (In2Zn2) 2.97 -1.57 1.67 1.49 1.85 0.23", "O 150 (In2Zn2, was InZn3) 2.98 3.74 -1.91 -1.76 -2.08 0.99", "O 113 (In2Zn, was InZn2) 3.00 6.28 6.17 5.78 6.43 0.54", "O 153 (In4) 3.02 -1.98 -2.71 -2.53 -2.86 0.68", "O 128 (In2Zn2) 3.16 3.16 -3.06 -2.88 -3.33 0.93", "In 24 (5 O) 3.34 196 -283 -280 -301 0.36", "O 144 (In2Zn2) 3.50 -1.27 1.47 1.29 1.50 0.47", "Zn 68 (4 O) 3.59 -21.6 21.5 21.9 22.2 0.68", "O 117 (In3, was In3Zn) 3.74 3.54 5.27 4.92 5.51 0.39", "In 33 (5 O) 3.78 -152 153 152 162 0.34", "O 148 (InZn2) 3.79 -2.05 -2.48 -2.26 -2.70 0.90", "In 47 (6 O) 3.80 -141 223 221 236 0.85", "Zn 55 (4 O) 3.80 34.1 33.4 34.0 33.9 0.34", "O 94 (In3Zn) 3.88 2.29 1.81 1.61 1.99 0.64", "In 4 (6 O) 3.88 121 111 110 116 0.32"]}, "run_times": ["r²SCAN ground state, with core levels and field gradients, in VASP, 2 runs (168 to 169 atoms): 639 to 877 s each on 16 vCPUs (AMD EPYC).", "LAK ground state, with core levels and field gradients, in VASP (169 atoms): 582 s on 16 vCPUs (Intel Xeon).", "HSE06 ground state, with core levels and field gradients, in VASP (169 atoms): 2,708 s on 16 vCPUs (AMD EPYC)."]}